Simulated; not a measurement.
{"series": "N between the atoms in BAs, at each charge, as a scatterer of heat", "what_changes": "the charge", "about": "These values are gathered from the members' own records, and the series may have further members that aren't given here. A pair of members is compared in the methods that have both. The methods disagree on it if two put it in opposite orders, each by more than any stated margin, and it's otherwise too close to tell if one is within that margin. Signs are counted likewise. A percentage is null where the mean size is within the margin. Agreement between methods doesn't show that they're right.", "quantities": [{"quantity": "the thermal resistivity that 1e20 defects per cm³ add at 300 K, in m K/kW", "methods_and_checks": ["Each value is from VASP's force constants in that method, our T-matrix for one defect, and phono3py's Boltzmann equation, with our own sum over the three lowest branches. HSE06 and PBEsol take part of their force constants from r²SCAN, so the three aren't independent. Scattering by free carriers is left out, and for dopants that give them the measured added resistivity is typically four times r²SCAN's. For other impurities r²SCAN's is typically off by a factor of 1.6, either way. Both missed our pass mark of 1.5. Defects nearly always lower the conductivity, so the tally of signs says little here."], "members": [{"member": "a charge of +1", "note": "It's rough in r²SCAN and HSE06, for a reason that its own record gives.", "r²SCAN": 7.02, "HSE06": 6.68}, {"member": "a charge of −1", "note": "It's rough in r²SCAN, for a reason that its own record gives.", "r²SCAN": 4.4}]}, {"quantity": "the fall in the conductivity, as a mean over directions, at 300 K with 1e20 defects per cm³, in per cent", "methods_and_checks": ["Each value is from VASP's force constants in that method, our T-matrix for one defect, and phono3py's Boltzmann equation, with our own sum over the three lowest branches. HSE06 and PBEsol take part of their force constants from r²SCAN, so the three aren't independent. Scattering by free carriers is left out, and for dopants that give them the measured added resistivity is typically four times r²SCAN's. For other impurities r²SCAN's is typically off by a factor of 1.6, either way. Both missed our pass mark of 1.5. Defects nearly always lower the conductivity, so the tally of signs says little here."], "members": [{"member": "a charge of +1", "note": "It's rough in r²SCAN and HSE06, for a reason that its own record gives.", "r²SCAN": 91.0, "HSE06": 91.5}, {"member": "a charge of −1", "note": "It's rough in r²SCAN, for a reason that its own record gives.", "r²SCAN": 86.4}]}]}